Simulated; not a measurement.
{"formula": "Mn2RhIr", "space_group": "I4/mmm", "property": "Mössbauer parameters", "of": {"nucleus": "193Ir"}, "method": {"name": "r²SCAN", "program": "dft", "known_error": "These runs use the DFT code's usual PAW data, as the ground state did."}, "notes": ["The hyperfine field rests on the calculated magnetic order, leaves out its orbital and dipolar parts, which can be as large, and isn't given as a value. It has hardly been tested at this nucleus, and may be several times off.", "Spin–orbit coupling is left out, which can move the gradients at and beside Ir. In our tests it moved some heavy elements' by next to nothing, and Bi's in Bi₂Se₃ by over half.", "The gradients are those of the magnetic state, whose order, uneven filling of the orbitals or slight distortion can give a site a gradient or an asymmetry that the structure's symmetry forbids.", "The remaining notes are on the crystal's structure and ground state.", "r²SCAN can give a metal moments that are too large, or that the real one lacks, and can choose the wrong order.", "r²SCAN's large moments on Mn made several metals' volumes over 5% too large in our tests."], "caution": "The crystal's structure or ground state is in some doubt; see the notes after the results.", "structure": {"cell": {"a": 3.889, "c": 7.168}, "sites": [["Mn", "4d", 0, 0.5, 0.25], ["Rh", "2a", 0, 0, 0], ["Ir", "2b", 0, 0, 0.5]], "relaxed_in": "r²SCAN", "starting_structure": "a calculated one from the Materials Project"}, "values": {"sites": {"Ir": {"isomer_shift_mm_per_s": 0.93, "quadrupole_splitting_mm_per_s": 1.35, "Vzz_1e21_V_per_m2": 8.75, "asymmetry": 0, "Vzz_axis": "along c", "contact_hyperfine_field_T": null}}}, "ground_state": {"method": "r²SCAN", "program": "dft", "energy_above_hull_meV_per_atom": 4, "magnetic_order": "antiferromagnetic"}, "notes_on_the_results": {"notes": ["The parameters are for atoms at rest. Velocities are for the γ ray of 73 keV. The splitting has the sign of eQVzz, for the ground level's tabulated quadrupole moment Q of +751 mb (Stone, IAEA, INDC(NDS)-0833, 2021).", "At Ir the calculation gives a contact hyperfine field of zero.", "By Löwdin's projections in the DFT code, Ir's d orbitals hold 8.08 electrons, and dxy + dx²−y² − (dxz + dyz)/2 − dz² is −0.07, with z along the axis of Vzz. These counts move charge from anions to cations, so they compare only between sites with like neighbours, and to about 0.03 electron. A positive imbalance makes Vzz more positive, but uneven p orbitals, which aren't counted, often outweigh it.", "The isomer shift is against Ir metal, from the density at the nucleus by a straight line that is fitted to the measured shifts of 7 sites. So few sites make the known error itself unsure, and five of them are complex ions, which we calculated in salts of our own choice.", "The remaining notes are on the crystal's structure and ground state.", "The crystal's relaxation began in space group Fm-3m with 4 atoms in the primitive cell, and didn't keep that symmetry.", "Against the structure on which the magnetic orders were first compared, the lowest one's relaxation strains the crystal by up to 17.0%."]}, "run_times": {"this_property": ["r²SCAN single point with electric field gradients (8 atoms, 3,600 k-points, spin-polarised): 36 s on 16 vCPUs (Intel Xeon).", "r²SCAN single point with electric field gradients on a coarser k-mesh as a check (8 atoms, 1,728 k-points, spin-polarised): 82 s on 4 vCPUs (Intel Xeon).", "r²SCAN single point (8 atoms, 810 k-points, spin-polarised): 60 s on 4 vCPUs (AMD EPYC).", "Together these used 19 vCPU-minutes."]}}